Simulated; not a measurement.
{"formula": "C14H14CdCl2N2O", "space_group": "P-1", "property": "relaxed structure and formation energy", "method": {"name": "r²SCAN+rVV10", "program": "dft", "known_error": "On molecular and organic crystals with hydrogen in our tests, none with a Hubbard U, it put 14 formation energies 0.1 eV per atom below their measured enthalpies, and made volumes 5% too small, on average. Its competing phases and elements may have used any of our builds. Put on one zero, their energies agreed within 0.13 meV per atom in nine of ten, but about one magnetic run in fifty ended in another state."}, "notes": ["The hull is built from a list of measured and predicted phases of these elements, in the same method. Most of those were relaxed by a learned potential and then loosely by DFT, which in a few left the potential's cell as it was.", "The formation energy leaves out zero-point energy, which matters with so much hydrogen.", "The cohesive energy is relative to free atoms, and not to free molecules.", "An organic compound can lie far above the hull and still keep, since its bonds change only over high barriers.", "The groups are judged by their atoms' distances, and leave out bonds to metals.", "A label such as N1 counts that element's sites, in the structure's order.", "The formation energy is relative to N₂ molecules, H₂ molecules, hcp Cd, graphite, O₂ molecules and Cl₂ molecules.", "Our list of phases has no other structure of this formula, so none was compared.", "In a crystal of molecules, the gap in r²SCAN+rVV10 was typically 35 to 45% narrower than by G₀W₀ in our tests."], "structure": {"cell": {"a": 7.677, "b": 9.196, "c": 10.518, "alpha": 94.27, "beta": 92.35, "gamma": 96.35}, "sites": [["N", "2i", 0.2312, 0.394, 0.1818], ["N", "2i", 0.2524, 0.5509, 0.972], ["H", "2i", 0.0471, 0.2314, 0.4852], ["H", "2i", 0.0859, 0.4097, 0.5654], ["H", "2i", 0.1512, 0.9767, 0.8071], ["H", "2i", 0.1521, 0.8109, 0.9809], ["H", "2i", 0.2373, 0.8694, 0.4709], ["H", "2i", 0.1522, 0.0027, 0.5769], ["H", "2i", 0.2456, 0.1147, 0.3692], ["H", "2i", 0.2645, 0.3035, 0.543], ["H", "2i", 0.3367, 0.3655, 0.8759], ["H", "2i", 0.3434, -0.0027, 0.1712], ["H", "2i", 0.3649, 0.1393, 0.9741], ["H", "2i", 0.3511, 0.6532, 0.5566], ["H", "2i", 0.3564, 0.4876, 0.7287], ["H", "2i", 0.3793, 0.9993, 0.5692], ["Cd", "2i", 0.207, 0.6341, 0.1804], ["C", "2i", 0.1401, 0.33, 0.5017], ["C", "2i", 0.1976, 0.8701, 0.7906], ["C", "2i", 0.1989, 0.7772, 0.8883], ["C", "2i", 0.2177, 0.3198, 0.2851], ["C", "2i", 0.2525, 0.8275, 0.6698], ["C", "2i", 0.2539, 0.9292, 0.565], ["C", "2i", 0.2563, 0.1743, 0.2846], ["C", "2i", 0.2558, 0.6384, 0.8682], ["C", "2i", 0.2827, 0.3304, 0.0725], ["C", "2i", 0.2934, 0.4184, 0.9631], ["C", "2i", 0.3103, 0.109, 0.1724], ["C", "2i", 0.3236, 0.1868, 0.0638], ["C", "2i", 0.3086, 0.6881, 0.6502], ["C", "2i", 0.3111, 0.5944, 0.7473], ["O", "2i", 0.1661, 0.3994, 0.3848], ["Cl", "2i", 0.0235, 0.2177, 0.7746], ["Cl", "2i", 0.4803, 0.7647, 0.2781]], "relaxed_in": "r²SCAN+rVV10", "before_relaxation": {"source": "a measured one from the Crystallography Open Database", "space_group": "P-1", "cell": {"a": 8.076, "b": 9.357, "c": 10.544, "alpha": 94.41, "beta": 93.64, "gamma": 92.85}, "sites": [["N", "2i", 0.2368, 0.3994, 0.1828], ["N", "2i", 0.2558, 0.5563, 0.9767], ["H", "2i", 0.0633, 0.2618, 0.482], ["H", "2i", 0.1142, 0.4064, 0.5633], ["H", "2i", 0.1479, 0.9575, 0.8036], ["H", "2i", 0.1519, 0.8074, 0.9649], ["H", "2i", 0.1918, 0.8851, 0.4958], ["H", "2i", 0.2047, 0.0175, 0.5972], ["H", "2i", 0.2467, 0.1267, 0.3511], ["H", "2i", 0.2489, 0.2963, 0.5323], ["H", "2i", 0.3136, 0.383, 0.8855], ["H", "2i", 0.3272, 0.0181, 0.1609], ["H", "2i", 0.3444, 0.1476, 0.9856], ["H", "2i", 0.3575, 0.6656, 0.5818], ["H", "2i", 0.3656, 0.5141, 0.742], ["H", "2i", 0.3666, 0.9517, 0.5495], ["Cd", "2i", 0.2195, 0.6385, 0.1867], ["C", "2i", 0.149, 0.3366, 0.5004], ["C", "2i", 0.1924, 0.8681, 0.7907], ["C", "2i", 0.1941, 0.7778, 0.8878], ["C", "2i", 0.2248, 0.3246, 0.284], ["C", "2i", 0.2542, 0.8303, 0.6755], ["C", "2i", 0.2543, 0.9302, 0.5699], ["C", "2i", 0.2566, 0.1785, 0.2799], ["C", "2i", 0.258, 0.6438, 0.8719], ["C", "2i", 0.2811, 0.3353, 0.0721], ["C", "2i", 0.2868, 0.4237, 0.9644], ["C", "2i", 0.3033, 0.1145, 0.1665], ["C", "2i", 0.3145, 0.1914, 0.0623], ["C", "2i", 0.3169, 0.695, 0.6596], ["C", "2i", 0.3209, 0.6033, 0.7552], ["O", "2i", 0.1801, 0.4045, 0.3859], ["Cl", "2i", 0.0151, 0.2263, 0.7745], ["Cl", "2i", 0.4759, 0.761, 0.2728]]}}, "values": {"formation_energy_eV_per_atom": -0.191, "energy_above_hull_meV_per_atom": 198, "cohesive_energy_eV_per_atom": 4.81, "band_gap_eV": 2.09, "gap_is_direct": false, "least_direct_gap_eV": 2.12, "density_g_per_cm3": 1.85, "volume_Å3_per_atom": 10.81, "magnetic_order": "none", "covalent_groups_of_non_metals_per_formula_unit": {"C14H14N2O": 1}, "dimensions_of_bonding": 0, "is_polar": false, "nearest_neighbours_Å": {"H–C": 1.08, "N–C": 1.29, "C–O": 1.33, "C–C": 1.38, "N–Cd": 2.24, "Cd–Cl": 2.39}, "neighbours": {"N1 and N2": "2 C at 1.29 to 1.40 Å (120 to 123° apart) and 1 Cd at 2.24 to 2.32 Å", "H1, H2, H3, H4, H5, H6, H7, H8, H9, H10, H11, H12, H13 and H14": "1 C at 1.08 to 1.09 Å", "Cd": "2 N at 2.24 and 2.32 Å and 2 Cl at 2.39 and 2.45 Å [CdN₂Cl₂, with angles of 73 to 134°]", "C1": "3 H (1 at 1.08 and 2 at 1.09 Å) and 1 O at 1.44 Å", "C2, C3, C7, C11, C12, C13 and C14": "1 H at 1.08 to 1.09 Å and 2 C at 1.38 to 1.40 Å (C–C–C 118 to 122°)", "C4": "1 N at 1.33 Å, 1 O at 1.33 Å and 1 C at 1.40 Å", "C5": "3 C (2 at 1.40 and 1 at 1.50 Å)", "C6": "3 H at 1.09 Å and 1 C at 1.50 Å", "C8 and C9": "2 C at 1.39 to 1.46 Å and 1 N at 1.34 to 1.40 Å", "C10": "1 H at 1.09 Å, 1 N at 1.29 Å and 1 C at 1.46 Å (N–C–C 120°)", "O": "2 C at 1.33 and 1.44 Å (118° apart)", "Cl1 and Cl2": "1 Cd at 2.39 to 2.45 Å"}, "lowest_mixture_of_other_formulas": [{"formula": "C", "share_of_atoms": 0.368}, {"formula": "Cd(NH3)2Cl2", "space_group": "C2/m", "share_of_atoms": 0.324, "formation_energy_eV_per_atom": -0.738, "structure_is_from": "the Materials Project"}, {"formula": "CH4", "space_group": "I-43m", "share_of_atoms": 0.221, "formation_energy_eV_per_atom": -0.258, "structure_is_from": "the Materials Project"}, {"formula": "H2O", "space_group": "R-3", "share_of_atoms": 0.088, "formation_energy_eV_per_atom": -1.067, "structure_is_from": "the Materials Project"}], "energy_above_that_mixture_meV_per_atom": 198}, "measured": ["Measured at an unlisted temperature: a = 8.076 Å, b = 9.357 Å, c = 10.544 Å, α = 94.41°, β = 93.64° and γ = 92.85° (Dong et al., Dalton transactions, 2015; COD 7033483). The relaxed volume is 7.2% smaller. In the measured cell, the relaxed fractional coordinates put every atom but H within 0.14 Å of its measured place, and every H within 0.49 Å. A measured place of H is often rough, above all where it was found with X-rays, which hardly see H and put it too near the atom that it is bonded to.", "Measured: volume 11.64 Å³/atom (293 K, diffraction)."], "notes_on_the_results": {"notes": ["DFT reaches this structure both by itself and after a learned potential has taken the relaxation's first steps. No distortion of lower symmetry was looked for, except any that an order of spins or orbitals brings, so the crystal may be unstable against one.", "Its volume ends 7% smaller than in the measured structure from which it began. The calculation leaves out thermal and zero-point expansion.", "The strongest bonds, judged by their lengths, form separate CdC₁₄ON₂H₁₄Cl₂ groups, and the shortest contact between those is H–H at 2.35 Å. Between atoms other than H it is C–Cl at 3.15 Å.", "No moments survive from a start with parallel spins.", "The band gap is indirect, from the zone-boundary point k = (0, 0.5, −0.5) to the zone-boundary point k = (0.5, 0, 0). The least direct gap lies at Γ. Here k is in the reciprocal axes of the conventional cell."]}, "run_times": {"relaxation_and_ground_state": ["The learned potential PET-MAD, first guess at the structure, which DFT may not use (68 atoms): 80 s on 4 vCPUs (AMD EPYC).", "r²SCAN+rVV10 single point, 2 runs (68 atoms, spin-polarised): 13 s (12 k-points) and 14 s (18 k-points) on 16 vCPUs (AMD EPYC).", "r²SCAN+rVV10 relaxation, 5 runs (68 atoms): from 16 s (12 k-points, 2 steps) to 50 s (18 k-points, 16 steps) on 16 vCPUs, summing to 2.8 min.", "r²SCAN+rVV10 single point with band energies, 2 runs (68 atoms, 12 k-points): 23 s (bands at 38 k-points) and 88 s (bands at 83 k-points) on 16 vCPUs (Intel Xeon).", "Together these used 87 vCPU-minutes."]}}